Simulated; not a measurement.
{"formula": "KZnF3", "space_group": "Pm-3m", "property": "relaxed structure and ground state", "method": {"name": "r²SCAN+rVV10", "program": "dft", "in_general": "The crystal is relaxed with density functional theory in a plane-wave PAW code, using r²SCAN+rVV10, with spin. That is r²SCAN, a meta-GGA functional, with the nonlocal rVV10 term for dispersion forces. DFT starts from a learned potential's guess (PET-MAD or PET-OMat) where that lies near the starting structure, and from the starting structure too where the guess goes far. A few collinear magnetic orders are tried wherever a moment survives, and the relaxation keeps the starting symmetry unless such an order lowers it. All this is at 0 K, for perfectly ordered crystals, without zero-point energy, spin–orbit coupling or a Hubbard U."}, "values": {"volume_Å3_per_atom": 13.06, "density_g_per_cm3": 4.1, "formation_energy_eV_per_atom": -2.875, "cohesive_energy_eV_per_atom": 3.93, "band_gap_eV": 4.62, "least_direct_gap_eV": 6.69, "magnetic_order": "none"}, "structure": {"cell": {"a": 4.027}, "sites": [["K", "1a", 0, 0, 0], ["Zn", "1b", 0.5, 0.5, 0.5], ["F", "3c", 0, 0.5, 0.5]], "relaxed_in": "r²SCAN+rVV10", "starting_structure": "a measured one from the Crystallography Open Database", "before_relaxation": {"space_group": "Pm-3m", "cell": {"a": 4.05}, "sites": [["K", "1a", 0, 0, 0], ["Zn", "1b", 0.5, 0.5, 0.5], ["F", "3c", 0, 0.5, 0.5]]}}, "measured": ["Measured at an unlisted temperature: a = 4.050 Å (Wyckoff, The Structure of Crystals, second edition, 1931; COD 5910077). Cells that old were often given in kX units, and so may be 0.2% too short. The relaxed volume is 1.7% smaller."], "notes_on_the_results": {"notes": ["Relaxed KZnF₃: space group Pm-3m, 5 atoms in the primitive cell, 13.06 Å³ per atom, 4.10 g/cm³", "Neighbours: K has 12 F at 2.85 Å [KF₁₂ cuboctahedron]. Zn has 6 F at 2.01 Å [ZnF₆ octahedron]. F has 2 Zn at 2.01 Å (180° apart) and 4 K at 2.85 Å. The shortest K–Zn distance is 3.49 Å.", "Formation energy: −2.875 eV per atom, from bcc K (space group Im-3m), hcp Zn (space group P6_3/mmc) and F₂ molecules.", "Magnetism: no moments survive from a start with parallel spins.", "Band gap (r²SCAN+rVV10): 4.62 eV, indirect, from R to Γ. The least direct gap is 6.69 eV, at Γ."]}, "run_times": {"this_calculation": ["r²SCAN+rVV10 single point, 2 runs (5 atoms): 3 s (9×9×9 k-mesh) and 4 s (128 k-points, spin-polarised) on 4 vCPUs (AMD EPYC).", "r²SCAN+rVV10 relaxation (5 atoms, 128 k-points, 4 steps): 8 s on 4 vCPUs (AMD EPYC).", "r²SCAN+rVV10 single point with band energies, 2 runs (5 atoms, 128 k-points): 2 s (bands at 45 k-points) and 3 s (bands at 4 k-points) on 4 vCPUs (AMD EPYC).", "Together these used 80 vCPU-seconds."]}}